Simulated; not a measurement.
{"material": "amorphous SiO₂/largely crystalline HfO₂ with an oxide layer of 75% Mg and 25% Y", "family": "dipole layers between amorphous silica and largely crystalline hafnia", "design": {"dopant": "Mg", "codopant": "Y", "share": 25}, "added_cations_1e14_per_cm2": {"Mg": 5.44, "Y": 1.81}, "method": "Learned potentials made this structure. NEP89 quenched the two films, and PET-MAD relaxed them, and then, with every mass set to 25 u, melted the middle of the stack at 5000 K, held it at 3200 K for 4.5 ps, cooled it to 1400 K in 9 ps and then to 100 K, and relaxed it. r²SCAN at 500 eV (PAW, Γ point, dipole correction) then relaxed it for up to 12 steps, towards 0.12 eV/Å. Atoms tagged 0 stayed where the potentials put them, and those tagged 2 moved as one body. The undoped stacks' and crystalline oxides' values were calculated beforehand in the DFT code, with the same PAW files. A threshold shift is the vacuum step of a blank, which is the same stack with a layer of HfO₂, less this stack's.", "check_against_measurements": "This method missed its check: for six elements, differences between mean shifts were 0.32 V off, where 0.25 was allowed and predicting no change gives 0.44. That supports a large change's direction, and not its size. The other quantities are unchecked. Measured with Y alone, in other stacks: −0.14 V for 0.1 nm of its oxide, and −0.22 V for 0.7 nm (Zheng et al., IEEE Transactions on Electron Devices, 2022).", "limits": "There is no silicon channel, gate metal or fixed charge, and the layer was put at the interface by hand. The potentials have no explicit long-range electrostatics. PET-MAD's energies favour large dipoles more than r²SCAN's do, so it probably exaggerates differences between layers. The slab's free faces can set its gap. The melt's height is fixed by an assumed volume for each oxide, which the added thickness mostly repeats.", "note": "This is one small glass. Its step scatters from glass to glass by 0.6 to 1.2 V, depending on the layer, so only the mean of many is a prediction. A state's shares are as the DFT code divides it among the atoms, and another division would give other shares.", "zero_of_the_shifts": "The blank only adds HfO₂ to HfO₂, which should shift nothing, yet its vacuum step lies 0.26 ± 0.05 V from that of the stack with no layer, for an unknown cause. So the zero of these shifts is unsure by about that much, and those from the blank were mostly more negative than the measured ones.", "threshold_shift_of_all_cells_V": {"mean": -0.3, "standard_error": 0.068, "cells": 128, "mean_from_the_stack_with_no_layer": -0.035}, "r2SCAN": {"vacuum_step_hafnia_less_silica_eV": -0.99, "slab_gap_eV": 4.157, "highest_filled_state_shares": {"Si": 0.02, "O": 0.95, "Hf": 0.01, "Y": 0.01, "Mg": 0.01}, "lowest_empty_state_shares": {"Si": 0.0, "O": 0.46, "Hf": 0.53, "Y": 0.01, "Mg": 0.01}, "threshold_shift_V": -0.257, "largest_force_left_eV_per_angstrom": 0.086, "dopants": {"Mg": {"effective_coordination_number": 4.12, "oxygen_bond_angstrom": 2.01, "share_of_its_oxygens_on_Si": 0.46, "share_of_its_oxygens_on_Hf": 0.75}, "Y": {"effective_coordination_number": 4.04, "oxygen_bond_angstrom": 2.161, "share_of_its_oxygens_on_Si": 0.6, "share_of_its_oxygens_on_Hf": 0.4}}, "Si_O_Si_bridges": 37, "oxygens_on_one_Si": 22, "O_O_bonds": 0}, "structure_from_the_learned_potentials": {"cell_angstrom": [10.5, 10.5, 28.0], "elements": "Si O O O O O O Si O Si O O Si O Si Si O O O O O O O Si O Si Si Si O Si O O Si O Si O O O Si Si O O O O O O Si Si O O O O O O Si Si O O O O O Si Si O O O O Si O Si O Si Hf O O Hf O O Hf Hf Hf O O Hf O O Hf O O O O O O Hf Hf O O Hf O O O O O O O O Hf O O Hf O O Hf Hf O O Hf O O O O O O Hf O Hf O O O Hf O O O Hf Hf Hf Hf O O O O O Hf Hf Y O O Mg O O O Mg Mg Mg O Mg Mg O O O Y", "tags": "11101010101011101001100101010110001111101001011000011100110100110100000121111222111222112121221211121112111222122122121122212111121221212121222211111111111111111", "positions_angstrom": [[7.374, 10.055, 15.072], [0.699, 9.47, 12.041], [0.724, 2.016, 14.482], [4.388, 4.452, 6.002], [1.398, 4.643, 14.496], [7.135, 4.186, 5.935], [4.156, 1.548, 12.247], [8.097, 5.47, 6.31], [7.411, 2.093, 12.003], [2.338, 1.19, 5.746], [6.45, 1.305, 9.735], [5.652, 2.505, 7.379], [5.928, 7.529, 9.524], [7.118, 6.451, 9.79], [8.104, 5.144, 16.354], [0.326, 8.301, 8.371], [8.521, 10.375, 10.913], [5.387, 7.601, 7.98], [7.51, 8.94, 6.913], [9.73, 2.703, 11.22], [3.792, 5.392, 12.574], [2.685, 3.723, 7.714], [7.8, 0.941, 7.504], [0.765, 2.999, 10.91], [9.202, 10.196, 5.358], [8.327, 3.404, 11.569], [0.176, 9.542, 5.689], [1.705, 3.168, 15.119], [9.549, 5.746, 5.61], [3.056, 1.166, 11.116], [3.303, 2.97, 14.799], [5.148, 8.707, 5.718], [6.307, 1.23, 8.151], [0.181, 9.492, 7.303], [1.782, 8.85, 11.042], [7.765, 8.987, 13.912], [9.41, 8.354, 9.173], [4.735, 7.193, 10.568], [7.369, 5.071, 9.037], [5.132, 10.328, 5.974], [8.534, 5.77, 17.824], [1.743, 5.409, 5.774], [5.978, 4.854, 8.216], [9.785, 1.129, 17.776], [0.517, 6.892, 7.581], [3.313, 1.716, 9.583], [4.77, 6.726, 12.161], [0.481, 6.482, 6.007], [0.49, 7.967, 5.221], [2.345, 2.781, 5.289], [3.814, 0.568, 5.429], [6.844, 8.841, 9.837], [1.177, 4.45, 11.49], [8.37, 4.308, 12.881], [2.765, 4.144, 6.144], [6.256, 7.944, 6.649], [7.751, 3.994, 10.162], [6.152, 10.315, 11.944], [8.501, 5.274, 7.886], [3.049, 9.992, 11.204], [6.557, 0.323, 5.311], [7.849, 10.387, 6.242], [7.113, 0.748, 11.108], [1.478, 8.673, 9.453], [1.267, 0.123, 5.117], [0.965, 2.791, 9.309], [5.297, 0.058, 7.6], [2.272, 2.344, 8.46], [1.971, 1.234, 7.33], [5.749, 4.013, 6.825], [7.004, 6.656, 6.03], [8.403, 8.776, 10.353], [9.915, 2.247, 22.448], [1.837, 7.225, 14.381], [2.041, 3.949, 19.29], [10.328, 5.934, 18.786], [7.326, 3.883, 19.296], [3.518, 3.996, 22.875], [2.075, 7.494, 21.353], [4.666, 5.744, 22.441], [10.374, 0.719, 15.696], [7.691, 9.492, 16.543], [7.287, 0.788, 19.178], [9.914, 5.746, 22.456], [5.915, 5.745, 20.856], [5.957, 0.494, 22.822], [1.021, 2.369, 18.61], [3.682, 5.186, 16.393], [8.766, 7.497, 22.883], [2.306, 7.835, 19.269], [8.769, 0.503, 22.883], [1.856, 0.596, 19.272], [8.767, 3.995, 22.878], [4.664, 9.242, 22.446], [8.35, 2.548, 18.09], [0.665, 9.239, 20.871], [4.469, 8.065, 13.044], [5.372, 1.758, 18.71], [9.941, 3.715, 18.737], [0.708, 3.998, 22.821], [7.059, 7.492, 19.244], [1.402, 2.882, 16.712], [8.577, 6.063, 15.186], [3.193, 9.243, 21.059], [5.889, 3.321, 14.518], [1.224, 6.037, 17.442], [2.522, 6.724, 16.15], [8.445, 2.247, 21.059], [0.709, 0.496, 22.821], [7.331, 7.496, 21.349], [2.094, 7.389, 11.663], [3.517, 7.494, 22.874], [9.916, 9.246, 22.458], [6.408, 5.603, 18.673], [8.444, 9.248, 21.072], [3.189, 5.745, 21.058], [4.69, 10.032, 13.202], [0.672, 2.245, 20.866], [4.884, 3.829, 18.483], [4.661, 10.276, 18.333], [0.663, 5.749, 20.869], [3.196, 2.243, 21.064], [5.958, 4.001, 22.821], [3.412, 10.446, 16.447], [3.518, 0.492, 22.877], [4.158, 8.435, 18.971], [6.463, 5.11, 16.661], [4.001, 1.799, 17.066], [10.012, 7.944, 18.7], [7.332, 0.497, 21.355], [4.628, 6.57, 18.595], [8.443, 5.747, 21.068], [5.957, 7.491, 22.817], [4.9, 3.503, 16.22], [7.328, 3.998, 21.349], [1.867, 5.75, 12.825], [4.664, 2.244, 22.454], [8.315, 0.956, 14.917], [5.918, 2.251, 20.871], [6.508, 2.268, 17.185], [0.708, 7.497, 22.831], [5.918, 9.24, 20.864], [2.08, 3.994, 21.348], [2.081, 0.493, 21.35], [7.949, 6.725, 13.286], [1.663, 1.828, 11.597], [10.368, 9.683, 14.566], [1.534, 9.095, 13.844], [8.568, 3.569, 16.226], [3.494, 8.386, 16.924], [6.166, 6.098, 12.532], [4.449, 3.293, 13.218], [7.78, 2.877, 14.374], [3.361, 5.049, 18.489], [5.739, 10.381, 14.897], [9.376, 9.585, 12.819], [1.009, 9.323, 18.792], [1.469, 10.324, 16.774], [3.074, 10.167, 14.481], [8.8, 7.946, 11.67], [8.18, 9.203, 18.516]]}, "structure_after_r2SCAN": {"cell_angstrom": [10.5, 10.5, 28.0], "elements": "Si O O O O O O Si O Si O O Si O Si Si O O O O O O O Si O Si Si Si O Si O O Si O Si O O O Si Si O O O O O O Si Si O O O O O O Si Si O O O O O Si Si O O O O Si O Si O Si Hf O O Hf O O Hf Hf Hf O O Hf O O Hf O O O O O O Hf Hf O O Hf O O O O O O O O Hf O O Hf O O Hf Hf O O Hf O O O O O O Hf O Hf O O O Hf O O O Hf Hf Hf Hf O O O O O Hf Hf Y O O Mg O O O Mg Mg Mg O Mg Mg O O O Y", "tags": "11101010101011101001100101010110001111101001011000011100110100110100000121111222111222112121221211121112111222122122121122212111121221212121222211111111111111111", "positions_angstrom": [[7.294, 10.107, 14.962], [0.666, 9.482, 11.933], [0.391, 2.406, 14.256], [4.388, 4.452, 6.002], [1.256, 4.988, 14.586], [7.135, 4.186, 5.935], [4.128, 1.59, 12.193], [8.097, 5.47, 6.31], [7.373, 2.075, 11.999], [2.338, 1.19, 5.746], [6.426, 1.325, 9.728], [5.652, 2.505, 7.379], [5.916, 7.524, 9.523], [7.091, 6.43, 9.814], [7.832, 5.229, 16.272], [0.326, 8.301, 8.371], [8.481, 10.384, 10.875], [5.387, 7.601, 7.98], [7.51, 8.94, 6.913], [9.687, 2.667, 11.202], [3.668, 5.486, 12.543], [2.685, 3.723, 7.714], [7.8, 0.941, 7.504], [0.721, 2.976, 10.91], [9.202, 10.196, 5.358], [8.29, 3.381, 11.547], [0.176, 9.542, 5.689], [1.444, 3.398, 15.011], [9.549, 5.746, 5.61], [3.038, 1.179, 11.076], [3.02, 3.148, 14.654], [5.148, 8.707, 5.718], [6.307, 1.23, 8.151], [0.181, 9.492, 7.303], [1.773, 8.888, 10.954], [7.761, 9.053, 13.821], [9.415, 8.339, 9.161], [4.71, 7.234, 10.554], [7.366, 5.066, 9.034], [5.132, 10.328, 5.974], [8.212, 5.836, 17.754], [1.743, 5.409, 5.774], [5.978, 4.854, 8.216], [9.514, 1.273, 17.646], [0.517, 6.892, 7.581], [3.324, 1.733, 9.561], [4.682, 6.796, 12.156], [0.481, 6.482, 6.007], [0.49, 7.967, 5.221], [2.345, 2.781, 5.289], [3.814, 0.568, 5.429], [6.85, 8.832, 9.791], [1.102, 4.421, 11.533], [8.279, 4.33, 12.826], [2.765, 4.144, 6.144], [6.256, 7.944, 6.649], [7.739, 3.96, 10.127], [6.078, 10.29, 11.872], [8.501, 5.274, 7.886], [3.036, 10.013, 11.158], [6.557, 0.323, 5.311], [7.849, 10.387, 6.242], [7.065, 0.74, 11.095], [1.508, 8.761, 9.363], [1.267, 0.123, 5.117], [0.962, 2.797, 9.309], [5.297, 0.058, 7.6], [2.272, 2.344, 8.46], [1.971, 1.234, 7.33], [5.749, 4.013, 6.825], [7.004, 6.656, 6.03], [8.397, 8.781, 10.319], [9.56, 2.332, 22.322], [1.587, 7.426, 14.143], [1.713, 4.04, 19.156], [10.018, 6.002, 18.686], [6.978, 3.96, 19.174], [3.162, 4.081, 22.748], [1.719, 7.58, 21.227], [4.31, 5.829, 22.315], [10.171, 1.053, 15.552], [7.539, 9.525, 16.429], [6.966, 0.885, 19.047], [9.558, 5.831, 22.33], [5.56, 5.83, 20.73], [5.602, 0.579, 22.696], [0.698, 2.447, 18.498], [3.406, 5.303, 16.295], [8.41, 7.582, 22.757], [1.92, 7.885, 19.153], [8.413, 0.588, 22.756], [1.524, 0.664, 19.147], [8.411, 4.08, 22.752], [4.308, 9.327, 22.32], [8.032, 2.625, 18.003], [0.309, 9.325, 20.745], [4.314, 8.129, 13.006], [5.055, 1.858, 18.578], [9.623, 3.799, 18.644], [0.353, 4.083, 22.695], [6.743, 7.57, 19.123], [1.078, 2.954, 16.557], [8.42, 6.151, 15.152], [2.837, 9.328, 20.933], [5.657, 3.386, 14.419], [0.897, 6.086, 17.324], [2.108, 6.684, 15.922], [8.089, 2.332, 20.933], [0.353, 0.581, 22.695], [6.975, 7.582, 21.223], [2.055, 7.375, 11.434], [3.161, 7.579, 22.747], [9.56, 9.331, 22.332], [6.083, 5.695, 18.554], [8.088, 9.334, 20.946], [2.834, 5.83, 20.931], [4.604, 10.093, 13.148], [0.316, 2.33, 20.739], [4.562, 3.935, 18.342], [4.339, 10.352, 18.189], [0.308, 5.834, 20.743], [2.84, 2.328, 20.938], [5.602, 4.086, 22.695], [3.111, 10.556, 16.369], [3.162, 0.578, 22.751], [3.742, 8.497, 18.759], [6.183, 5.219, 16.52], [3.703, 1.92, 16.932], [9.68, 8.007, 18.596], [6.976, 0.582, 21.228], [4.31, 6.669, 18.479], [8.087, 5.833, 20.942], [5.601, 7.576, 22.691], [4.635, 3.623, 16.101], [6.973, 4.083, 21.223], [1.742, 5.898, 12.701], [4.308, 2.33, 22.327], [8.137, 1.068, 14.876], [5.562, 2.336, 20.745], [6.2, 2.372, 17.07], [0.352, 7.582, 22.705], [5.562, 9.326, 20.738], [1.724, 4.079, 21.222], [1.725, 0.578, 21.224], [7.923, 6.738, 13.212], [1.635, 1.804, 11.57], [10.277, 10.043, 14.392], [1.416, 9.333, 13.782], [8.283, 3.653, 16.143], [3.053, 8.44, 16.78], [6.073, 6.188, 12.566], [4.243, 3.376, 13.118], [7.541, 2.939, 14.294], [3.026, 5.156, 18.347], [5.685, 10.428, 14.757], [9.332, 9.655, 12.719], [0.656, 9.392, 18.683], [1.19, 10.547, 16.62], [2.973, 10.338, 14.387], [8.812, 7.957, 11.627], [7.868, 9.266, 18.422]]}, "run_times": ["melt and quench of 2 cells with the learned potential PET-MAD, 64 runs (161 atoms): 2,203 to 5,291 s each on 4 vCPUs (AMD EPYC, Intel Xeon).", "r²SCAN relaxation, 128 runs (161 atoms): 107 to 1,640 s each on 16 vCPUs (AMD EPYC, Intel Xeon).", "HSE06 single point, 4 runs (161 atoms): 355 to 599 s each on 16 vCPUs (AMD EPYC)."]}